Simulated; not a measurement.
{"formula": "TaFeRu2", "space_group": "Fm-3m", "property": "orbital make-up of the electronic states", "method": {"name": "r²SCAN, with Löwdin's projections of the states", "program": "our DFT code", "known_error": "In our tests on 61 crystals, our DFT code and VASP agreed within 0.05 eV on a centre and 1 point on a share nine times in ten, but another choice of orbitals often changes a share by 10 to 60% of itself, and typically moves a centre by 0.1 eV, or by 0.3 for an early metal's d and 0.7 for a metal's p."}, "notes": ["Our DFT code projects the states on free atoms' orbitals, made orthogonal by Löwdin's method, and our own script averages over energy, so counts and shares are approximate.", "A shell's centre is the mean energy of the middle 80% of its filled states, over all its element's atoms, and its marks are the means around their 10% and 90% points. Its count includes its share of the bonds, so a formally empty shell has one too.", "Energies are from the Fermi level, and states are counted down to −12 eV, or −17 for Ta 5d. A shell may have gaps between its marks, so its centre is a mean and needn't be a level. Weight in a distant band can pull a mark far out, and the centre too.", "Densities of states are of both spins, and are converged to about 5%, except beside narrow peaks and in dips. Those at the Fermi level are averaged over about 0.1 eV, so beside a steep edge they take in its tail.", "The rest of the states lies in shells that aren't named, such as most elements' outer s, or in no orbital, as between the atoms. Most metals' empty p shells aren't projected on, so their neighbours' counts and shares take in part of that weight.", "These states are calculated without spin–orbit coupling, which would split Ta 5d.", "The remaining notes are on the crystal's structure and ground state.", "The magnetic orders were compared without spin–orbit coupling, which is strong on Ru, and can change which is lowest.", "r²SCAN can give a metal moments that are too large, or that the real one lacks, and can choose the wrong order."], "values": {"filled_shells": {"Ta 5d": {"electrons_per_atom": 3.8, "centre_eV": -3.35, "lower_mark_eV": -5.4, "upper_mark_eV": -1.2}, "Fe 3d": {"electrons_per_atom": 6.3, "centre_eV": -4.01, "lower_mark_eV": -5.5, "upper_mark_eV": -1.6}, "Ru 4d": {"electrons_per_atom": 7.4, "centre_eV": -2.96, "lower_mark_eV": -5.2, "upper_mark_eV": -1.1}}, "states_at_the_fermi_level_per_eV_per_atom": 0.24, "mean_states_per_eV_per_atom_in_ranges_from_the_fermi_level": {"−1.5 to 0 eV": 0.65, "−0.3 to 0 eV": 0.27, "0 to 0.3 eV": 0.3, "0 to 1.5 eV": 1.02}, "shares_at_the_fermi_level_percent": {"Ru 4d": 38, "Fe 3d": 23, "Ta 5d": 21, "the rest": 19}, "states_at_the_fermi_level_per_eV_per_atom_of_its_element": {"Ta 5d": 0.2, "Fe 3d": 0.22, "Ru 4d": 0.18}}, "structure": {"cell": {"a": 6.149}, "sites": [["Ta", "4a", 0, 0, 0], ["Fe", "4b", 0.5, 0.5, 0.5], ["Ru", "8c", 0.25, 0.25, 0.25]], "relaxed_in": "r²SCAN", "starting_structure": "a calculated one from the Open Quantum Materials Database"}, "ground_state": {"method": "r²SCAN", "program": "our DFT code", "energy_above_hull_meV_per_atom": 0, "magnetic_order": "ferromagnetic"}, "notes_on_the_results": {"notes": ["Within 1.5 eV of the Fermi level the density of states, per eV and atom and averaged over about 0.1 eV, is highest (1.77) at +1.10 eV. It stays above half of that from +0.58 to +1.43 eV. Within 1.5 eV of the Fermi level it is lowest (0.24) at +0.05 eV."]}, "run_times": {"this_property": ["Our DFT code, r²SCAN single point with density of states (4 atoms, 10×10×10 k-mesh, 19×19×19 k-mesh for the density of states, spin-polarised): 28 s on 4 vCPUs (AMD EPYC)."]}}